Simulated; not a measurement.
{"formula": "Sn2Sb", "space_group": "I4/mmm", "property": "electric field gradients and quadrupole couplings", "method": {"name": "r²SCAN+rVV10", "program": "dft", "known_error": "In our tests on 74 crystals, 83 quadrupole couplings of various elements lay typically 10% from the measured ones, and within 25% four times in five, though small ones can be far off."}, "notes": ["The gradients are for atoms at rest. Vzz is the tensor's principal value of largest size. A coupling is the size of eQVzz/h, for the isotope's tabulated quadrupole moment Q (Stone, IAEA, INDC(NDS)-0833, 2021).", "Spin–orbit coupling is left out, which can move the gradients at and beside Sn and Sb. In our tests it moved some heavy elements' by next to nothing, and Bi's in Bi₂Se₃ by over half."], "caution": "Some of these results are doubtful; see the notes after them.", "structure": {"cell": {"a": 3.815, "c": 11.161}, "sites": [["Sn", "4e", 0, 0, 0.3471], ["Sb", "2a", 0, 0, 0]], "relaxed_in": "r²SCAN+rVV10", "starting_structure": "a calculated one from the Alexandria database"}, "values": {"sites": {"Sn": {"Vzz_1e21_V_per_m2": null}, "Sb": {"Vzz_1e21_V_per_m2": -3.78, "asymmetry": 0.0, "Vzz_axis": "along c", "isotope": "121Sb", "quadrupole_coupling_size_MHz": 49.6, "highest_NQR_line_MHz": 14.9}}}, "ground_state": {"method": "r²SCAN+rVV10", "program": "dft", "energy_above_hull_meV_per_atom": 193, "magnetic_order": "none"}, "notes_on_the_results": {"notes": ["In 10²¹ V/m², Vzz comes out as −0.35 (asymmetry 0.00) at Sn. That isn't given as a value, since it changes much with the k-points.", "By Löwdin's projections, Sb's p orbital along the axis of Vzz holds 1.10 electrons, and the two across it 1.05 each on average. These counts move charge from anions to cations, so they compare only between sites with like neighbours, and to about 0.03 electron. In our tests an imbalance of under 0.2 electron followed the gradient poorly."]}, "run_times": {"this_property": ["r²SCAN+rVV10 single point with electric field gradients (3 atoms, 12,348 k-points): 14 s on 16 vCPUs (Intel Xeon).", "r²SCAN+rVV10 single point with electric field gradients (3 atoms, 5,400 k-points): 34 s on 4 vCPUs (Intel Xeon).", "r²SCAN+rVV10 single point (3 atoms, 2,700 k-points): 18 s on 4 vCPUs (Intel Xeon).", "Together these used 7.2 vCPU-minutes."]}}